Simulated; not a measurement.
{"formula": "Cu8Ag", "space_group": "I4/mmm", "property": "orbital make-up of the electronic states", "method": {"name": "r²SCAN, with Löwdin's projections of the states", "program": "our DFT code", "known_error": "In our tests on 61 crystals, our DFT code and VASP agreed within 0.05 eV on a centre and 1 point on a share nine times in ten, but another choice of orbitals often changes a share by 10 to 60% of itself, and typically moves a centre by 0.1 eV, or by 0.3 for an early metal's d and 0.7 for a metal's p."}, "notes": ["Our DFT code projects the states on free atoms' orbitals, made orthogonal by Löwdin's method, and our own script averages over energy, so counts and shares are approximate.", "A shell's centre is the mean energy of the middle 80% of its filled states, over all its element's atoms, and its marks are the means around their 10% and 90% points. Its count includes its share of the bonds, so a formally empty shell has one too.", "Energies are from the Fermi level, and states are counted down to −12 eV. A shell may have gaps between its marks, so its centre is a mean and needn't be a level. Weight in a distant band can pull a mark far out, and the centre too.", "Densities of states are of both spins, and are converged to about 5%, except beside narrow peaks and in dips. Those at the Fermi level are averaged over about 0.1 eV, so beside a steep edge they take in its tail."], "caution": "Some of these results are doubtful; see the notes after them.", "values": {"filled_shells": {"Cu 3d": {"electrons_per_atom": 9.8, "centre_eV": -2.95, "lower_mark_eV": -4.5, "upper_mark_eV": -1.8}, "Ag 4d": {"electrons_per_atom": 9.8, "centre_eV": -5.25, "lower_mark_eV": -6.7, "upper_mark_eV": -3.2}}, "states_at_the_fermi_level_per_eV_per_atom": 0.29, "mean_states_per_eV_per_atom_in_ranges_from_the_fermi_level": {"−1.5 to 0 eV": 0.33, "−0.3 to 0 eV": 0.29, "0 to 0.3 eV": 0.28, "0 to 1.5 eV": 0.26}, "shares_at_the_fermi_level_percent": {"Cu 3d": 30, "Ag 4d": 2, "the rest": 68}, "states_at_the_fermi_level_per_eV_per_atom_of_its_element": {"Cu 3d": 0.1, "Ag 4d": 0.05}}, "structure": {"cell": {"a": 2.622, "c": 31.738}, "sites": [["Cu", "4e", 0, 0, 0.1169], ["Cu", "4e", 0, 0, 0.2234], ["Cu", "4e", 0, 0, 0.3299], ["Cu", "4e", 0, 0, 0.4362], ["Ag", "2a", 0, 0, 0]], "relaxed_in": "r²SCAN", "starting_structure": "a calculated one from the Open Quantum Materials Database"}, "ground_state": {"method": "r²SCAN", "program": "our DFT code", "energy_above_hull_meV_per_atom": 45, "magnetic_order": "none"}, "notes_on_the_results": {"notes": ["Within 1.5 eV of the Fermi level the density of states, per eV and atom and averaged over about 0.1 eV, is highest (0.66) at the lower end of that range. Within 1.5 eV of the Fermi level it is lowest (0.24) at the upper end of that range.", "The rest of the states lies in shells that aren't named, such as most elements' outer s, or in no orbital, as between the atoms. At the Fermi level it is so large that the named shells are a poor description. Most metals' empty p shells aren't projected on, so their neighbours' counts and shares take in part of that weight."]}, "run_times": {"this_property": ["Our DFT code, r²SCAN single point with density of states (9 atoms, 14×14×14 k-mesh, 25×25×25 k-mesh for the density of states): 64 s on 16 vCPUs (AMD EPYC)."]}}